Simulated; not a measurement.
{"material": "amorphous SiO₂/largely crystalline HfO₂ with an oxide layer of 50% La and 50% Pa", "family": "dipole layers between amorphous silica and largely crystalline hafnia", "design": {"dopant": "La", "codopant": "Pa", "share": 50}, "added_cations_1e14_per_cm2": {"La": 3.63, "Pa": 3.63}, "method": "Learned potentials made this structure. NEP89 quenched the two films, and PET-MAD relaxed them, and then, with every mass set to 25 u, melted the middle of the stack at 5000 K, held it at 3200 K for 4.5 ps, cooled it to 1400 K in 9 ps and then to 100 K, and relaxed it. r²SCAN at 500 eV (PAW, Γ point, dipole correction) then relaxed it for up to 12 steps, towards 0.12 eV/Å. Atoms tagged 0 stayed where the potentials put them, and those tagged 2 moved as one body. The undoped stacks' and crystalline oxides' values were calculated beforehand in the DFT code, with the same PAW files. A threshold shift is the vacuum step of a blank, which is the same stack with a layer of HfO₂, less this stack's.", "check_against_measurements": "This method missed its check: for six elements, differences between mean shifts were 0.32 V off, where 0.25 was allowed and predicting no change gives 0.44. That supports a large change's direction, and not its size. The other quantities are unchecked. No measured shift was compared for Pa.", "limits": "There is no silicon channel, gate metal or fixed charge, and the layer was put at the interface by hand. The potentials have no explicit long-range electrostatics. PET-MAD's energies favour large dipoles more than r²SCAN's do, so it probably exaggerates differences between layers. The slab's free faces can set its gap. The melt's height is fixed by an assumed volume for each oxide, which the added thickness mostly repeats.", "note": "This is one small glass. Its step scatters from glass to glass by 0.6 to 1.2 V, depending on the layer, so only the mean of many is a prediction. A state's shares are as the DFT code divides it among the atoms, and another division would give other shares.", "zero_of_the_shifts": "The blank only adds HfO₂ to HfO₂, which should shift nothing, yet its vacuum step lies 0.26 ± 0.05 V from that of the stack with no layer, for an unknown cause. So the zero of these shifts is unsure by about that much, and those from the blank were mostly more negative than the measured ones.", "threshold_shift_of_all_cells_V": {"mean": -0.387, "standard_error": 0.07, "cells": 128, "mean_from_the_stack_with_no_layer": -0.122}, "r2SCAN": {"vacuum_step_hafnia_less_silica_eV": -0.483, "slab_gap_eV": 2.256, "highest_filled_state_shares": {"O": 0.94, "Si": 0.0, "Hf": 0.05, "Pa": 0.0, "La": 0.0}, "lowest_empty_state_shares": {"O": 0.09, "Si": 0.0, "Hf": 0.0, "Pa": 0.91, "La": 0.0}, "threshold_shift_V": -1.339, "largest_force_left_eV_per_angstrom": 0.099, "dopants": {"La": {"effective_coordination_number": 5.79, "oxygen_bond_angstrom": 2.447, "share_of_its_oxygens_on_Si": 0.47, "share_of_its_oxygens_on_Hf": 0.37}, "Pa": {"effective_coordination_number": 4.95, "oxygen_bond_angstrom": 2.155, "share_of_its_oxygens_on_Si": 0.4, "share_of_its_oxygens_on_Hf": 0.45}}, "Si_O_Si_bridges": 40, "oxygens_on_one_Si": 16, "O_O_bonds": 0}, "structure_from_the_learned_potentials": {"cell_angstrom": [10.5, 10.5, 30.0], "elements": "O O Si O O O O O O Si Si Si Si O O Si O Si O O O Si Si O O Si O O Si O O O O Si O Si Si O O Si O O O O O O O O Si O O O Si O O O O Si Si Si Si O Si Si O O O O O Si O O Hf O O Hf O Hf Hf O O O Hf Hf O O Hf O Hf O Hf O O O Hf O Hf O O O O O Hf O O O O O O O O O O O O O O O O Hf O O Hf Hf O O O Hf O O Hf Hf O O O Hf O O Hf Hf O Hf Hf Hf O O Pa O Pa O O La O O O O O O O O O Pa O La Pa O La La", "tags": "110010010100100011101110111010101001111001101001011001010110000100111010212121212121211122222212111112212222111211112111111211222211222212212122111111111111111111111111", "positions_angstrom": [[0.123, 5.596, 13.62], [4.32, 8.576, 10.015], [0.344, 5.976, 6.333], [9.718, 9.804, 5.522], [4.287, 3.065, 10.597], [4.152, 6.838, 8.02], [7.251, 0.693, 5.406], [1.512, 4.619, 15.738], [0.529, 8.757, 7.64], [7.227, 10.466, 11.494], [0.458, 9.596, 9.012], [3.5, 6.407, 6.593], [5.792, 4.268, 15.209], [6.832, 5.11, 6.883], [0.654, 3.058, 8.065], [5.507, 4.121, 6.751], [6.949, 10.36, 9.903], [9.084, 8.222, 11.152], [8.067, 5.668, 9.234], [6.113, 8.684, 8.025], [1.731, 2.366, 10.422], [5.542, 3.646, 9.829], [7.529, 5.513, 10.718], [4.323, 5.068, 6.136], [10.227, 7.552, 12.05], [10.017, 7.081, 13.611], [9.402, 3.898, 15.14], [5.189, 3.599, 8.259], [0.537, 2.115, 9.384], [5.562, 2.706, 5.879], [6.888, 4.074, 16.405], [8.28, 10.356, 7.609], [9.604, 2.308, 10.168], [6.818, 10.139, 8.292], [4.544, 0.043, 5.49], [3.18, 1.996, 11.134], [1.404, 9.082, 17.158], [4.019, 0.02, 14.973], [9.667, 8.852, 9.775], [5.759, 1.071, 6.043], [3.595, 9.379, 7.64], [5.642, 2.824, 14.458], [6.928, 2.781, 9.892], [9.48, 6.137, 7.263], [3.251, 2.013, 12.709], [8.721, 3.647, 7.613], [3.735, 7.748, 5.631], [1.715, 9.229, 9.948], [0.486, 8.895, 6.006], [0.9, 2.949, 13.954], [7.811, 7.049, 11.266], [1.92, 6.02, 6.811], [4.563, 8.34, 8.444], [7.774, 1.498, 11.924], [1.916, 9.595, 5.561], [5.95, 5.093, 10.577], [0.292, 7.362, 5.437], [3.135, 9.509, 10.663], [8.209, 2.717, 10.881], [8.717, 0.44, 6.138], [3.476, 9.358, 6.012], [0.119, 4.393, 5.854], [10.071, 3.192, 6.848], [0.394, 4.342, 14.605], [9.642, 1.796, 6.136], [0.574, 0.648, 8.636], [0.356, 8.064, 14.567], [3.573, 0.546, 10.494], [6.074, 9.986, 12.511], [8.234, 5.179, 7.75], [8.458, 9.492, 11.914], [5.866, 0.78, 7.639], [6.591, 5.93, 23.068], [8.438, 7.271, 14.083], [4.842, 7.043, 22.776], [6.533, 1.334, 19.031], [6.59, 4.557, 24.54], [3.148, 1.923, 19.314], [1.344, 3.266, 24.168], [2.542, 8.206, 16.322], [3.093, 4.557, 24.538], [2.992, 8.45, 20.76], [8.343, 8.516, 24.163], [1.466, 9.739, 20.438], [1.345, 9.772, 22.581], [8.22, 8.109, 18.781], [8.476, 4.396, 20.549], [2.46, 3.779, 18.642], [3.091, 5.93, 23.065], [3.092, 9.807, 24.54], [10.092, 0.683, 23.064], [10.092, 4.56, 24.54], [3.093, 2.116, 24.594], [6.593, 7.366, 24.592], [9.974, 6.92, 18.999], [1.344, 4.521, 22.584], [8.721, 4.384, 16.946], [10.026, 5.792, 20.884], [6.18, 5.513, 14.198], [3.407, 1.392, 17.23], [5.158, 2.805, 19.388], [8.341, 4.521, 22.585], [8.343, 3.266, 24.167], [10.264, 8.476, 20.304], [10.092, 2.118, 24.592], [3.092, 7.366, 24.59], [4.842, 1.795, 22.777], [10.092, 7.369, 24.591], [10.301, 3.339, 20.336], [6.317, 8.799, 15.114], [7.897, 2.752, 19.584], [8.341, 9.771, 22.58], [1.243, 1.075, 19.201], [9.96, 0.414, 20.953], [4.675, 0.318, 19.178], [3.072, 0.5, 20.971], [8.342, 7.046, 22.776], [3.114, 5.72, 20.958], [6.596, 5.401, 20.838], [9.852, 1.709, 19.255], [8.558, 10.151, 15.473], [6.665, 0.367, 20.844], [8.354, 9.461, 20.424], [6.592, 0.68, 23.067], [3.037, 3.18, 20.918], [9.64, 2.613, 17.43], [10.092, 9.809, 24.533], [1.344, 8.516, 24.164], [4.842, 9.768, 22.582], [1.344, 1.798, 22.777], [6.437, 6.928, 18.949], [1.533, 4.567, 20.351], [4.843, 4.519, 22.582], [6.593, 2.116, 24.593], [6.593, 9.807, 24.538], [4.843, 8.514, 24.166], [4.9, 5.631, 18.788], [8.342, 1.797, 22.776], [3.092, 0.681, 23.068], [4.667, 4.486, 20.444], [1.342, 7.046, 22.775], [4.706, 9.294, 20.556], [10.091, 5.932, 23.068], [4.843, 3.265, 24.166], [8.371, 5.446, 18.84], [9.488, 6.273, 16.786], [2.256, 9.246, 14.147], [6.875, 7.008, 16.93], [5.978, 7.523, 13.57], [4.303, 4.515, 15.78], [2.282, 9.408, 18.476], [2.938, 5.725, 17.232], [1.206, 6.007, 18.853], [8.296, 4.262, 11.475], [1.204, 10.367, 16.203], [5.027, 8.393, 18.472], [0.006, 8.432, 17.556], [8.386, 0.27, 18.852], [4.111, 7.542, 14.058], [3.007, 9.035, 12.178], [1.083, 0.222, 13.656], [8.424, 8.172, 16.262], [6.176, 0.619, 17.073], [3.123, 2.584, 14.874], [4.289, 10.003, 17.15], [6.502, 8.236, 20.608], [10.188, 1.338, 15.237], [6.415, 0.678, 14.581]]}, "structure_after_r2SCAN": {"cell_angstrom": [10.5, 10.5, 30.0], "elements": "O O Si O O O O O O Si Si Si Si O O Si O Si O O O Si Si O O Si O O Si O O O O Si O Si Si O O Si O O O O O O O O Si O O O Si O O O O Si Si Si Si O Si Si O O O O O Si O O Hf O O Hf O Hf Hf O O O Hf Hf O O Hf O Hf O Hf O O O Hf O Hf O O O O O Hf O O O O O O O O O O O O O O O O Hf O O Hf Hf O O O Hf O O Hf Hf O O O Hf O O Hf Hf O Hf Hf Hf O O Pa O Pa O O La O O O O O O O O O Pa O La Pa O La La", "tags": "110010010100100011101110111010101001111001101001011001010110000100111010212121212121211122222212111112212222111211112111111211222211222212212122111111111111111111111111", "positions_angstrom": [[0.235, 5.831, 13.631], [4.304, 8.574, 10.019], [0.344, 5.976, 6.333], [9.718, 9.804, 5.522], [4.303, 3.06, 10.579], [4.152, 6.838, 8.02], [7.251, 0.693, 5.406], [1.672, 4.969, 15.755], [0.529, 8.757, 7.64], [7.19, 10.521, 11.496], [0.458, 9.596, 9.012], [3.5, 6.407, 6.593], [5.956, 4.58, 15.265], [6.832, 5.11, 6.883], [0.654, 3.058, 8.065], [5.507, 4.121, 6.751], [6.918, 10.377, 9.906], [9.08, 8.248, 11.144], [8.095, 5.665, 9.239], [6.113, 8.684, 8.025], [1.746, 2.356, 10.43], [5.56, 3.644, 9.823], [7.548, 5.504, 10.722], [4.323, 5.068, 6.136], [10.272, 7.713, 12.045], [10.193, 7.344, 13.641], [9.555, 4.25, 15.286], [5.189, 3.599, 8.259], [0.556, 2.113, 9.384], [5.562, 2.706, 5.879], [7.03, 4.432, 16.482], [8.28, 10.356, 7.609], [9.621, 2.312, 10.155], [6.818, 10.139, 8.292], [4.544, 0.043, 5.49], [3.203, 2.0, 11.14], [1.591, 9.391, 17.266], [4.24, 0.387, 15.101], [9.64, 8.9, 9.769], [5.759, 1.071, 6.043], [3.595, 9.379, 7.64], [5.848, 3.146, 14.484], [6.95, 2.783, 9.866], [9.48, 6.137, 7.263], [3.316, 2.055, 12.714], [8.721, 3.647, 7.613], [3.735, 7.748, 5.631], [1.719, 9.213, 9.924], [0.486, 8.895, 6.006], [1.017, 3.223, 14.061], [7.858, 7.03, 11.286], [1.92, 6.02, 6.811], [4.563, 8.34, 8.444], [7.796, 1.523, 11.908], [1.916, 9.595, 5.561], [5.975, 5.089, 10.554], [0.292, 7.362, 5.437], [3.118, 9.503, 10.679], [8.231, 2.728, 10.857], [8.717, 0.44, 6.138], [3.476, 9.358, 6.012], [0.119, 4.393, 5.854], [10.071, 3.192, 6.848], [0.524, 4.637, 14.679], [9.642, 1.796, 6.136], [0.574, 0.648, 8.636], [0.649, 8.312, 14.492], [3.579, 0.54, 10.512], [6.057, 10.132, 12.57], [8.234, 5.179, 7.75], [8.348, 9.457, 11.916], [5.866, 0.78, 7.639], [6.666, 6.493, 23.184], [8.647, 7.592, 14.195], [4.917, 7.607, 22.893], [6.606, 1.877, 19.127], [6.664, 5.12, 24.656], [3.206, 2.465, 19.435], [1.418, 3.83, 24.284], [2.697, 8.471, 16.463], [3.168, 5.121, 24.655], [3.13, 9.006, 20.91], [8.417, 9.08, 24.28], [1.587, 10.244, 20.561], [1.419, 10.335, 22.698], [8.327, 8.623, 18.825], [8.556, 4.927, 20.666], [2.438, 4.268, 18.753], [3.166, 6.493, 23.182], [3.166, 10.37, 24.656], [10.167, 1.247, 23.18], [10.167, 5.123, 24.657], [3.167, 2.68, 24.711], [6.667, 7.93, 24.709], [10.081, 7.427, 19.136], [1.418, 5.084, 22.701], [8.841, 4.808, 17.068], [10.104, 6.346, 20.992], [6.347, 5.813, 14.232], [3.474, 1.932, 17.312], [5.216, 3.342, 19.5], [8.415, 5.085, 22.702], [8.417, 3.829, 24.284], [10.354, 9.024, 20.387], [10.167, 2.682, 24.708], [3.166, 7.929, 24.707], [4.917, 2.358, 22.894], [10.167, 7.933, 24.708], [10.377, 3.876, 20.49], [6.656, 9.117, 15.148], [7.965, 3.292, 19.694], [8.415, 10.334, 22.696], [1.32, 1.536, 19.292], [10.026, 0.946, 21.084], [4.729, 0.862, 19.27], [3.146, 1.058, 21.081], [8.416, 7.609, 22.893], [3.193, 6.261, 21.068], [6.684, 5.958, 20.932], [9.949, 2.23, 19.438], [8.752, 10.6, 15.599], [6.709, 0.91, 20.939], [8.44, 9.994, 20.528], [6.666, 1.244, 23.184], [3.109, 3.738, 21.018], [9.778, 3.074, 17.586], [10.166, 10.373, 24.65], [1.418, 9.08, 24.28], [4.916, 10.331, 22.699], [1.418, 2.361, 22.894], [6.52, 7.451, 19.057], [1.605, 5.125, 20.474], [4.918, 5.082, 22.699], [6.668, 2.68, 24.71], [6.667, 10.371, 24.655], [4.917, 9.077, 24.283], [4.971, 6.159, 18.903], [8.416, 2.361, 22.893], [3.166, 1.244, 23.185], [4.753, 5.032, 20.572], [1.416, 7.61, 22.892], [4.846, 9.852, 20.678], [10.166, 6.495, 23.185], [4.918, 3.829, 24.282], [8.505, 5.933, 18.935], [9.599, 6.698, 16.832], [2.47, 9.557, 14.226], [6.987, 7.407, 17.049], [6.269, 7.832, 13.615], [4.458, 4.815, 15.808], [2.388, 9.818, 18.601], [3.055, 6.061, 17.285], [1.312, 6.55, 18.941], [8.312, 4.257, 11.477], [1.574, 10.673, 16.272], [5.183, 8.959, 18.605], [0.112, 8.888, 17.59], [8.459, 0.815, 18.989], [4.409, 7.992, 14.111], [2.903, 9.099, 12.205], [1.245, 0.495, 13.802], [8.554, 8.551, 16.378], [6.244, 1.091, 17.171], [3.299, 2.897, 14.844], [4.35, 10.545, 17.29], [6.644, 8.775, 20.734], [10.433, 1.672, 15.52], [6.612, 0.976, 14.643]]}, "run_times": ["melt and quench of 2 cells with the learned potential PET-MAD, 64 runs (168 atoms): 1,933 to 6,230 s each on 4 vCPUs (AMD EPYC, Intel Xeon).", "r²SCAN relaxation, 128 runs (168 atoms): 371 to 2,107 s each on 16 vCPUs (AMD EPYC, Intel Xeon).", "HSE06 single point, 4 runs (168 atoms): 621 to 896 s each on 16 vCPUs (AMD EPYC, Intel Xeon)."]}